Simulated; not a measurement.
{"formula": "LiAgCu2Br4", "space_group": "I-42m", "property": "orbital make-up of the electronic states", "method": {"name": "r²SCAN+rVV10, with Löwdin's projections of the states", "program": "our DFT code", "known_error": "In our tests on 61 crystals, our DFT code and VASP agreed within 0.05 eV on a centre and 1 point on a share nine times in ten, but another choice of orbitals often changes a share by 10 to 60% of itself, and typically moves a centre by 0.1 eV, or by 0.3 for an early metal's d and 0.7 for a metal's p."}, "notes": ["Our DFT code projects the states on free atoms' orbitals, made orthogonal by Löwdin's method, and our own script averages over energy, so counts and shares are approximate.", "A shell's centre is the mean energy of the middle 80% of its filled states, over all its element's atoms, and its marks are the means around their 10% and 90% points. Its count includes its share of the bonds, so a formally empty shell has one too.", "Energies are from the valence-band top, and states are counted down to −12 eV, or −17 for Br 4p. A shell may have gaps between its marks, so its centre is a mean and needn't be a level. Weight in a distant band can pull a mark far out, and the centre too.", "The shares of the highest filled and the lowest empty state are means over any states that are degenerate with them. Those within 0.3 eV can differ, since a flatter band nearby can outweigh that state.", "These states are calculated without spin–orbit coupling, which would split Br 4p.", "The remaining notes are on the crystal's structure and ground state.", "r²SCAN binds monovalent Cu in halides too weakly against divalent Cu and the metal, by 0.3 to 0.5 eV for each Cu atom in our tests against measurement. So it makes the real CuCl, CuBr and CuI unstable, and halides with less Cu too stable.", "r²SCAN+rVV10 puts Cu's and Ag's filled d levels too high, so such a compound's gap is typically 1 to 2 eV too narrow, and can close."], "caution": "Some of these results are doubtful; see the notes after them.", "structure": {"cell": {"a": 5.769, "c": 11.7}, "sites": [["Li", "2a", 0, 0, 0], ["Ag", "2b", 0, 0, 0.5], ["Cu", "4d", 0, 0.5, 0.25], ["Br", "8i", 0.2359, 0.2359, 0.1353]], "relaxed_in": "r²SCAN+rVV10", "starting_structure": "a calculated one from the Alexandria database"}, "values": {"filled_shells": {"Ag 4d": {"electrons_per_atom": 9.9, "centre_eV": -3.34, "lower_mark_eV": -4.8, "upper_mark_eV": -2.3}, "Cu 3d": {"electrons_per_atom": 9.9, "centre_eV": -0.88, "lower_mark_eV": -2.7, "upper_mark_eV": -0.3}, "Br 4p": {"electrons_per_atom": 5.6, "centre_eV": -4.16, "lower_mark_eV": -5.4, "upper_mark_eV": -1.5}}, "shares_within_0.3_eV_of_the_valence_band_top_percent": {"Cu 3d": 73, "Br 4p": 23, "Ag 4d": 2, "the rest": 2}, "shares_within_0.3_eV_of_the_conduction_band_bottom_percent": {"Br 4p": 7, "Cu 3d": 1, "the rest": 92}, "shares_of_the_highest_filled_state_percent": {"Cu 3d": 68, "Br 4p": 29, "Ag 4d": 2, "the rest": 1}, "shares_of_the_lowest_empty_state_percent": {"Br 4p": 3, "the rest": 97}}, "ground_state": {"method": "r²SCAN+rVV10", "program": "our DFT code", "energy_above_hull_meV_per_atom": 57, "magnetic_order": "none"}, "notes_on_the_results": {"notes": ["The rest of the states lies in shells that aren't named, such as most elements' outer s, or in no orbital, as between the atoms. At the conduction-band bottom it is so large that the named shells are a poor description. Most metals' empty p shells aren't projected on, so their neighbours' counts and shares take in part of that weight."]}, "run_times": {"this_property": ["Our DFT code, r²SCAN+rVV10 single point with density of states (8 atoms, 5×5×5 k-mesh, 11×11×11 k-mesh for the density of states): 25 s on 16 vCPUs (Intel Xeon)."]}}